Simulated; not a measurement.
{"formula": "SnGeO4", "space_group": "I4_1md", "property": "point defect", "of": {"defect": "interstitial H"}, "method": {"name": "DD-RSH-CAM supercell at one k-point, with the atoms held where r²SCAN left them after a search in PBEsol, and corrected for its size", "program": "VASP 6.6.1, with our DFT code for the band gap and the permittivities, and pydefect 0.10.1 for the correction", "known_error": "Hydrogen's levels were 0.13 eV from measured ones on average in eight semiconductors, though in wide gaps it came out deep where a shallow state is also seen."}, "notes": ["Charges from +1 to −1 were calculated, in a supercell of 96 atoms whose images lie 11.0 Å apart. There, at one mean-value k-point, away from Γ, VASP relaxed eleven defect structures with PBEsol, and then, with r²SCAN, the best at each charge that the defect held. A relaxation stops, often at its first step in the second functional, once it is predicted to gain under 4 meV more in the first or 8 meV in the second, and that gain is counted. One that runs out of steps may have up to 50 meV left. The size correction (after Kumagai and Oba) uses a static permittivity of 10.1 to 17.8 by axis.", "Only its likeliest places were calculated, so a lower one may have been missed. Only the nearest neighbours are listed, so longer bonds may be left out.", "The remaining notes are on the crystal's structure and ground state.", "The gap of an oxide of Zn, Cd, In or tetravalent Sn in r²SCAN is often half the real one."], "caution": "Some of these results are doubtful; see the notes after them.", "structure": {"cell": {"a": 6.506, "c": 6.074}, "sites": [["Sn", "4a", 0, 0, 0], ["Ge", "4a", 0, 0, 0.497], ["O", "8b", 0, 0.1902, 0.2671], ["O", "8b", 0, 0.1944, 0.7327]], "relaxed_in": "r²SCAN", "starting_structure": "a calculated one from the Alexandria database"}, "values": {"host_band_gap_eV": 4.36, "stable_charges": [1, 0], "transition_levels": [{"charges": "+1/0", "above_valence_band_eV": 4.35, "below_conduction_band_eV": 0.01, "kind": "shallow donor"}]}, "ground_state": {"method": "r²SCAN", "program": "our DFT code", "energy_above_hull_meV_per_atom": 50, "magnetic_order": "none"}, "notes_on_the_results": {"notes": ["VASP then ran DD-RSH-CAM on two of the defect's structures and on the perfect cell, with the atoms held. Those are the states that were stable in r²SCAN or might become so, and the hybrid hasn't tested any other charge. The valence-band top is the perfect cell's highest level, moved by r²SCAN's step from its k-point to the true top, and the gap of 4.4 eV is DD-RSH-CAM's by our DFT code. These values leave out spin–orbit coupling, which hardly changes the ground state's gap. DD-RSH-CAM's share of exact exchange falls from 100% at short range to 24% at long range, which is the inverse of the crystal's electronic permittivity, and is half way between at 0.3 Å.", "As the Fermi level rises through the gap, the defect's charge goes from +1 to 0. (+1/0) is shallow: no deeper state of its electron was found, and a hydrogen-like model with a calculated band mass of 0.24 free-electron masses binds it by roughly 0.015 eV. No negative state was found to be stable in the gap.", "Counting from the valence-band top, the study from r²SCAN's energies, in HSE06's gap of 3.1 eV, has (+1/0) shallow, about 0.015 eV from the conduction-band bottom by a hydrogen-like model.", "At a charge of +1, it has 1 O at 1.00 Å.", "In DD-RSH-CAM some of the charge is in a band at a charge of 0, so that state is left out.", "These further numbers aren't settled. A state at a charge of 0 isn't counted, since some of the charge is in a band. If it is counted, then by DD-RSH-CAM's own states, at +1 and 0, (+1/0) lies 0.58 eV inside the conduction band. The energy of so spread an electron depends on the cell. At its one k-point, the perfect crystal's lowest empty level lies 1.07 eV above the conduction-band bottom, and the electron gains up to 0.43 eV by exchange with itself.", "A shallow level's depth isn't the hybrid's own, since the model takes its mass and permittivity from the study in r²SCAN. In our tests on nine oxides of Zn, Cd or main-group metals, DD-RSH-CAM's gap was always wider than the measured one, by 0.7 eV on average. So this gap may be too wide, and levels may lie nearer one edge or both than is given."]}, "run_times": {"this_property": ["Our DFT code, r²SCAN DFPT permittivity and Born charges with their ground state (12 atoms, 5×5×5 k-mesh, further k-points of its own for the field's response): 17 s on 16 vCPUs (AMD EPYC).", "Our DFT code, RPA@r²SCAN dielectric matrix at one q-point with its ground state (12 atoms, 4 k-points, 1,154 empty bands, 150 eV screening cutoff): 28 s on 16 vCPUs (AMD EPYC).", "Our DFT code, DD-RSH-CAM single point (12 atoms, 4×4×4 k-mesh): 26 s on 16 vCPUs (AMD EPYC).", "Our DFT code, r²SCAN single point (12 atoms, 4×4×4 k-mesh): 8 s on 4 vCPUs (AMD EPYC).", "Our DFT code, HSE06 single point (12 atoms, 4×4×4 k-mesh): 16 s on 16 vCPUs (AMD EPYC).", "Our DFT code, r²SCAN single point with band energies (12 atoms, 192 k-points, bands at 4 k-points): 11 s on 4 vCPUs (AMD EPYC).", "Our DFT code, r²SCAN DFPT Γ-point phonons, permittivity and Born charges with their ground state (12 atoms, 5×5×5 k-mesh, further k-points of its own for the field's response): 35 s on 16 vCPUs (AMD EPYC).", "pydefect, finite-size charge corrections, 14 runs: 2 to 3 s each on 4 vCPUs (Intel Xeon), summing to 31 s.", "Its runs, timed or not, include those on the perfect crystal, and the semilocal search for the defect's structures."]}}